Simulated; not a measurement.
{"formula": "C13H21NO2", "space_group": "P-1", "property": "band gap under pressure", "method": {"name": "r²SCAN+rVV10, from cells of slightly less and more volume with the shape and atoms relaxed, at 0 K", "program": "dft", "known_error": "In our tests of r²SCAN on nine mostly stiff crystals without moments, the gap's dE/d ln V was on average 1.0 eV from the measured one and its dE/dP 7 meV per GPa, though a soft crystal's error per GPa can be many times that."}, "notes": ["Its molecules, chains or layers are only weakly bound to one another, so the modulus, and any slope per GPa, is rough.", "The remaining notes are on the crystal's structure and ground state.", "In a crystal of molecules, the gap in r²SCAN+rVV10 was typically 35 to 45% narrower than by G₀W₀ in our tests."], "caution": "Some of these results are doubtful; see the notes after them.", "values": {"gap_slope_with_pressure_meV_per_GPa": -22.6, "gap_slope_with_log_volume_eV": 0.25, "least_direct_gap_slope_with_log_volume_eV": -0.09, "hydrostatic_bulk_modulus_GPa": 11.0}, "structure": {"cell": {"a": 5.686, "b": 7.427, "c": 14.694, "alpha": 96.86, "beta": 90.53, "gamma": 103.53}, "sites": [["C", "2i", 0.0028, 0.4519, 0.1411], ["C", "2i", 0.0581, 0.9848, 0.6318], ["C", "2i", 0.0522, 0.5331, 0.7571], ["C", "2i", 0.0752, 0.0106, 0.187], ["C", "2i", 0.1258, 0.5877, 0.404], ["C", "2i", 0.1584, 0.0814, 0.7936], ["C", "2i", 0.1648, 0.5833, 0.3016], ["C", "2i", 0.2069, 0.666, 0.9198], ["C", "2i", 0.2231, 0.0768, 0.702], ["C", "2i", 0.1754, 0.1059, 0.3481], ["C", "2i", 0.241, 0.1043, 0.2572], ["C", "2i", 0.3449, 0.1893, 0.8657], ["C", "2i", 0.3469, 0.697, 0.4626], ["H", "2i", 0.0299, 0.3527, 0.5789], ["H", "2i", 0.1133, 0.9826, 0.5613], ["H", "2i", 0.0461, 0.5916, 0.1189], ["H", "2i", 0.077, 0.4442, 0.4206], ["H", "2i", 0.1027, 0.6733, 0.7361], ["H", "2i", 0.132, 0.01, 0.1169], ["H", "2i", 0.1136, 0.1984, 0.9778], ["H", "2i", 0.1634, 0.3966, 0.1296], ["H", "2i", 0.2086, 0.4721, 0.7455], ["H", "2i", 0.206, 0.726, 0.2834], ["H", "2i", 0.2501, 0.02, 0.9689], ["H", "2i", 0.316, 0.6922, 0.5357], ["H", "2i", 0.3237, 0.5269, 0.2849], ["H", "2i", 0.304, 0.1789, 0.4028], ["H", "2i", 0.4048, 0.1464, 0.6859], ["H", "2i", 0.3795, 0.3393, 0.8614], ["H", "2i", 0.3931, 0.8439, 0.4511], ["H", "2i", 0.4091, 0.2379, 1.0097], ["H", "2i", 0.4204, 0.1774, 0.24], ["H", "2i", 0.5047, 0.6399, 0.4461], ["H", "2i", 0.5169, 0.1495, 0.8553], ["O", "2i", 0.1649, 0.7817, 0.9854], ["O", "2i", 0.416, 0.645, 0.9037], ["N", "2i", 0.2747, 0.1597, 0.9603]], "relaxed_in": "r²SCAN+rVV10", "starting_structure": "a measured one from the Crystallography Open Database"}, "ground_state": {"method": "r²SCAN+rVV10", "program": "dft", "energy_above_hull_meV_per_atom": 86, "band_gap_eV": 4.48, "magnetic_order": "none"}, "notes_on_the_results": {"notes": ["With 2% less and more volume (steps of 0.02 in ln V), and the shape and atoms relaxed, the pressure changes by +0.24 and −0.20 GPa, which is a bulk modulus of 11.0 GPa. Each 1% of volume changes a by 0.34%, b by 0.46% and c by 0.26%, and the angles too.", "The r²SCAN+rVV10 gap changes by −5 meV when squeezed and by +5 meV when stretched, so dE/d ln V is 0.25 eV and dE/dP is −22.6 meV per GPa.", "The least direct gap changes by +2 meV when squeezed and by −2 meV when stretched, so its dE/d ln V is −0.09 eV and its dE/dP is 8.1 meV per GPa.", "A slope of under 1 eV in the volume is within the method's error, so even its sign is unsure.", "The remaining notes are on the crystal's structure and ground state.", "Its volume ends 7% smaller than in the measured structure from which it began. The calculation leaves out thermal and zero-point expansion."]}, "run_times": {"this_property": ["r²SCAN+rVV10 relaxation in a fixed cell, 11 runs (74 atoms, 72 k-points): from 61 s (4 steps) to 5.4 min (9 steps) on 16 vCPUs (Intel Xeon), summing to 25 min.", "r²SCAN+rVV10 single point with band energies, 3 runs (74 atoms, 18 k-points, bands at 42 k-points): 24 to 38 s each on 16 vCPUs (Intel Xeon), summing to 91 s.", "Together these used 7.0 vCPU-hours."]}}